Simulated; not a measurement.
{"formula": "MoTeSe", "space_group": "P-3m1", "property": "orbital make-up of the electronic states", "method": {"name": "r²SCAN+rVV10, with Löwdin's projections of the states", "program": "our DFT code", "known_error": "In our tests on 61 crystals, our DFT code and VASP agreed within 0.05 eV on a centre and 1 point on a share nine times in ten, but another choice of orbitals often changes a share by 10 to 60% of itself, and typically moves a centre by 0.1 eV, or by 0.3 for an early metal's d and 0.7 for a metal's p."}, "notes": ["Our DFT code projects the states on free atoms' orbitals, made orthogonal by Löwdin's method, and our own script averages over energy, so counts and shares are approximate.", "A shell's centre is the mean energy of the middle 80% of its filled states, over all its element's atoms, and its marks are the means around their 10% and 90% points. Its count includes its share of the bonds, so a formally empty shell has one too.", "Energies are from the valence-band top, and states are counted down to −17 eV. A shell may have gaps between its marks, so its centre is a mean and needn't be a level. Weight in a distant band can pull a mark far out, and the centre too.", "The shares of the highest filled and the lowest empty state are means over any states that are degenerate with them. Those within 0.3 eV can differ, since a flatter band nearby can outweigh that state.", "The rest of the states lies in shells that aren't named, such as most elements' outer s, or in no orbital, as between the atoms. Most metals' empty p shells aren't projected on, so their neighbours' counts and shares take in part of that weight.", "These states are calculated without spin–orbit coupling, which would split Se 4p and Te 5p.", "The remaining notes are on the crystal's structure and ground state.", "Without spin–orbit coupling, a narrow gap in r²SCAN+rVV10 of a compound of Sb, Te, Hg or Tl can be too wide as well as too narrow."], "values": {"filled_shells": {"Mo 4d": {"electrons_per_atom": 5.3, "centre_eV": -2.91, "lower_mark_eV": -7.0, "upper_mark_eV": -1.0}, "Te 5s": {"electrons_per_atom": 1.8, "centre_eV": -11.85, "lower_mark_eV": -13.2, "upper_mark_eV": -7.0}, "Te 5p": {"electrons_per_atom": 4.1, "centre_eV": -3.66, "lower_mark_eV": -6.1, "upper_mark_eV": -1.5}, "Se 4p": {"electrons_per_atom": 4.2, "centre_eV": -3.59, "lower_mark_eV": -5.5, "upper_mark_eV": -1.4}}, "shares_within_0.3_eV_of_the_valence_band_top_percent": {"Mo 4d": 48, "Se 4p": 46, "Te 5s": 1, "the rest": 4}, "shares_within_0.3_eV_of_the_conduction_band_bottom_percent": {"Mo 4d": 67, "Te 5p": 16, "Se 4p": 9, "Te 5s": 2, "the rest": 5}, "shares_of_the_highest_filled_state_percent": {"Mo 4d": 50, "Se 4p": 44, "Te 5s": 2, "the rest": 4}, "shares_of_the_lowest_empty_state_percent": {"Mo 4d": 61, "Te 5p": 20, "Se 4p": 10, "Te 5s": 3, "the rest": 6}}, "structure": {"cell": {"a": 3.422, "c": 13.659}, "sites": [["Mo", "2d", "1/3", "2/3", 0.2341], ["Te", "2d", "1/3", "2/3", 0.6303], ["Se", "2d", "1/3", "2/3", 0.8834]], "relaxed_in": "r²SCAN+rVV10", "starting_structure": "a calculated one from the Materials Project"}, "ground_state": {"method": "r²SCAN+rVV10", "program": "our DFT code", "energy_above_hull_meV_per_atom": 29, "magnetic_order": "none"}, "run_times": {"this_property": ["Our DFT code, r²SCAN+rVV10 single point with density of states (6 atoms, 300 k-points, 1,444-point k-mesh for the density of states): 9 s on 16 vCPUs (AMD EPYC)."]}}